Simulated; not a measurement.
{"material": "amorphous Hf₅₄Zr₄₆ oxide", "nominal_atomic_percent": {"Hf": 18.0, "O": 66.67, "Zr": 15.33}, "how_its_cells_were_made": "The learned potential PET-MAD-S 1.6 cooled 6 melts of about 100 atoms (starting temperature 4100 to 4500 K) at 91 to 98 K/ps, with its pressure corrected to DFT's, to 45% of their starting temperature, and then to 300 K in a few ps. VASP, in r²SCAN+rVV10 without spin, then relaxed each glass's atoms and volume at 0 K. Springs kept the hot anions from pairing. So fast a quench leaves more disorder than a real glass has, and the composition may really crystallise or unmix.", "cell": "Number 5 of 6. One cell's values scatter about the glass's.", "atoms_in_the_cell": {"Hf": 18, "O": 66, "Zr": 15}, "structure": {"method": "A learned potential's quench, last relaxed in r²SCAN+rVV10 by our DFT code.", "cubic_cell_side_angstrom": 10.775, "positions_angstrom": {"Hf": [[5.27, 0.97, 0.47], [5.59, 2.19, 6.71], [10.17, 10.21, 3.75], [0.44, 3.29, 2.88], [0.96, 10.16, 6.63], [10.71, 7.06, 8.62], [6.26, 3.73, 9.92], [7.26, 5.2, 7.01], [3.27, 6.11, 9.21], [10.31, 5.32, 5.89], [2.55, 6.69, 5.89], [8.69, 1.33, 1.32], [7.04, 9.05, 9.77], [4.86, 5.42, 4.15], [1.38, 0.9, 0.77], [9.93, 10.19, 9.59], [8.24, 4.66, 2.48], [8.41, 6.22, 10.57]], "O": [[7.22, 9.18, 5.39], [2.39, 8.77, 5.97], [0.99, 5.17, 2.42], [7.62, 2.73, 2.78], [7.05, 2.0, 0.24], [10.65, 1.07, 2.42], [1.09, 6.02, 7.3], [7.77, 1.77, 7.23], [6.16, 3.76, 7.9], [3.43, 8.79, 1.71], [5.05, 1.95, 9.48], [1.69, 2.88, 1.3], [3.0, 9.81, 8.44], [8.21, 9.99, 8.37], [5.87, 8.69, 8.18], [3.25, 0.34, 10.69], [8.35, 10.35, 0.18], [3.38, 4.85, 5.65], [10.28, 5.6, 9.97], [0.24, 8.98, 8.17], [5.55, 9.77, 0.14], [4.87, 0.39, 7.3], [9.11, 6.08, 4.31], [9.68, 3.29, 9.03], [4.37, 6.0, 1.97], [10.25, 1.21, 10.68], [3.74, 2.9, 7.56], [9.2, 8.43, 3.41], [3.79, 7.12, 4.33], [4.29, 2.63, 1.19], [9.63, 3.76, 3.97], [6.7, 5.76, 3.22], [6.37, 6.44, 5.72], [1.62, 2.07, 9.66], [8.25, 0.15, 3.01], [9.25, 6.25, 1.67], [0.51, 3.57, 6.43], [9.93, 9.6, 5.74], [0.82, 6.48, 4.79], [9.47, 1.26, 5.33], [1.24, 10.58, 4.63], [5.33, 0.74, 2.54], [6.85, 7.46, 0.24], [4.2, 2.04, 5.14], [3.77, 7.02, 7.49], [0.87, 8.71, 2.93], [9.21, 6.36, 7.19], [1.85, 2.57, 4.09], [6.32, 8.44, 2.96], [0.91, 9.8, 10.77], [6.71, 0.96, 5.24], [1.75, 7.39, 9.65], [10.29, 0.54, 7.86], [6.34, 3.74, 5.34], [4.17, 7.46, 10.31], [2.07, 4.8, 10.29], [7.35, 4.65, 0.67], [9.75, 3.39, 1.28], [3.87, 3.98, 3.2], [7.33, 5.47, 9.03], [1.96, 1.13, 6.95], [9.12, 8.02, 9.75], [4.6, 4.78, 10.23], [2.57, 0.4, 2.49], [8.72, 3.99, 6.3], [4.46, 9.85, 4.73]], "Zr": [[7.57, 7.44, 4.29], [7.99, 2.56, 4.74], [9.79, 2.41, 7.35], [4.43, 9.24, 6.98], [2.81, 9.04, 10.41], [6.3, 10.32, 3.81], [2.71, 9.43, 3.67], [10.68, 6.93, 3.01], [8.26, 10.59, 6.5], [3.34, 4.41, 1.15], [0.29, 3.66, 10.39], [5.16, 7.71, 1.41], [3.71, 1.96, 3.2], [3.21, 1.22, 8.68], [2.47, 2.96, 6.0]]}}, "density": {"method": "The volume that VASP's r²SCAN+rVV10 gave after the learned potential's quench.", "known_error": "It was 4% from the measured density (root mean square) in 45 oxide glasses and dense films.", "g_per_cm3": 7.48}, "thermal_conductivity": {"method": "Calculated by the harmonic theory of Allen and Feldman, in r²SCAN+rVV10 without spin, by our plane-wave PAW DFT code. That relaxed the cell's atoms again at its volume, to 0.003 eV/Å, and found its force constants by perturbation theory, at 500 eV and Γ. They were interpolated to 4×4×4 wavevectors, with the long-ranged forces of the Born charges. A mode's diffusivity sums its couplings to the others by the heat flux, and we gave that sum's delta function a Gaussian's standard deviation of 1.1 meV, which is four spacings of the lower half of the modes. The modes have Bose–Einstein statistics, and the structure is frozen at every temperature. Anharmonicity, the long free paths of sound waves, any electrons' heat and a film's interfaces are left out.", "known_error": "It usually reads low, and it failed its check on films. For about 55 bulk oxide glasses at room temperature, it gave a median 0.8 of the measured value, and 0.65 to 1.1 for eight in ten. About a quarter of those were measured as diffusivities, which we multiplied by our own heat capacities. For 19 oxide and nitride films the median was 0.8 too, but that range was 0.5 to 1.6, and it predicted the changes between one laboratory's films no better than assuming none. In–Zn and In–Ga–Zn oxides read 0.45 to 0.75, and no oxide of Hf or Zr could be checked. Other temperatures are nearly unchecked, and the cold values can be much lower still, as Si₃N₄'s was at 100 K.", "at_300_k_w_per_m_k": 0.914, "along_x_y_and_z_at_300_k_w_per_m_k": [0.89, 0.948, 0.904], "by_temperature_w_per_m_k": {"100 K": 0.442, "150 K": 0.622, "200 K": 0.754, "250 K": 0.848, "300 K": 0.914, "400 K": 0.996, "500 K": 1.04, "600 K": 1.07}}, "dielectric_response": {"method": "Perturbation theory in r²SCAN+rVV10 by our DFT code, on a shifted 2×2×2 mesh, with the ions' part from the harmonic modes at Γ. One soft mode can dominate that part in a cell.", "known_error": "These weren't themselves checked against measurements. In 356 oxide cells both constants were a median 2% above those of a method in VASP, whose static constant erred by about 25% against measured oxides. That one was 1.6 to 1.8 times too high for five of nine films with much La or Zr, and only 0.4 to 0.6 of the four highest measured constants, those of Nb₂O₅, SrTa₂O₆, LaLuO₃ and a bismuth borate.", "electronic_dielectric_constant": 4.47, "static_dielectric_constant": 21.1, "mean_born_charges_e": {"Hf": 5.05, "O": -2.56, "Zr": 5.19}}, "run_times": ["r²SCAN+rVV10 relaxation, perturbation theory with a field and Allen–Feldman sums in our DFT code (99 atoms): 735 s on 16 vCPUs (AMD EPYC)."]}